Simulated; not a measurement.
{"formula": "AgZn2GaO4", "space_group": "I-42m", "property": "Seebeck coefficient against doping and temperature", "of": {"carriers": "holes"}, "method": {"name": "Boltzmann equation at a constant relaxation time, on r²SCAN's bands with spin–orbit coupling", "program": "The DFT code and BoltzTraP2 26.3.1", "known_error": "In our tests on 18 doped crystals with gaps under 1 eV in r²SCAN, it missed 76 measured coefficients by 24 μV/K in the median, and nine in ten by under 100."}, "notes": ["BoltzTraP2 interpolated the bands from 129 k-points that symmetry leaves distinct, and misses further points near the edges by about 2 meV.", "The undoped values hang on the gap, and the coefficient above all on the assumption that electrons and holes have the same relaxation time. At 300 K they hold only for a perfect crystal, since a real one's defects can outnumber so few carriers. At 300 K the coefficient can be tens of μV/K off, since the sums count no state over 18 kT from the Fermi level.", "Each mass is that of one parabolic band with as many holes and the same conductivity or Seebeck coefficient. Those are of the holes alone, and count the undoped crystal's own among them.", "The values without an axis are for grains of all orientations side by side.", "While one sign of carrier conducts, the coefficient depends on how the relaxation time changes with energy, and not on its length. The second set of values has scattering in proportion to the density of states, which in doped crystals missed measurements by more, nearly always falling short, and sometimes had the wrong sign.", "Doping only moves the Fermi level in the static crystal's bands, which is crude at 10²¹ per cm³. Phonon drag and polarons are left out, and whether the crystal can be so doped or so heated isn't calculated.", "The remaining notes are on the crystal's structure and ground state.", "r²SCAN puts Cu's and Ag's filled d levels too high, so such a compound's gap is typically 0.8 to 1.5 eV too narrow, and can close."], "caution": "Some of these results are doubtful; see the notes after them.", "structure": {"cell": {"a": 4.84, "c": 8.588}, "sites": [["Ag", "2a", 0, 0, 0], ["Zn", "4d", 0, 0.5, 0.25], ["Ga", "2b", 0, 0, 0.5], ["O", "8i", 0.2091, 0.2091, 0.3637]], "relaxed_in": "r²SCAN", "starting_structure": "a calculated one from the Alexandria database"}, "values": {"net_doping_per_cm3": [1e+18, 1e+19, 1e+20, 1e+21], "seebeck_coefficient_microvolt_per_K": {"300 K": [750, 554, 358, 179], "600 K": [-277, 258, 427, 236], "900 K": [-202, -190, 246, 257]}, "seebeck_coefficient_with_scattering_by_density_of_states_microvolt_per_K": {"300 K": [355, 463, 273, 114], "600 K": [-311, -435, -185, 192], "900 K": [-181, -209, -335, -86]}, "seebeck_coefficient_by_axis_microvolt_per_K": {"a": {"300 K": [752, 555, 359, 180], "600 K": [-249, 328, 429, 237], "900 K": [-190, -166, 290, 259]}, "c": {"300 K": [742, 548, 353, 175], "600 K": [-333, -22, 412, 232], "900 K": [-226, -239, 39, 243]}}, "conductivity_over_relaxation_time_1e18_per_ohm_m_s": {"300 K": [0.0074, 0.074, 0.73, 6.8], "600 K": [0.15, 0.088, 0.58, 5.5], "900 K": [1.2, 0.89, 0.64, 4.6]}, "conductivity_over_relaxation_time_by_axis_1e18_per_ohm_m_s": {"a": {"300 K": [0.0097, 0.097, 0.96, 8.8], "600 K": [0.15, 0.11, 0.76, 7.2], "900 K": [1.2, 0.9, 0.79, 6.1]}, "c": {"300 K": [0.0029, 0.029, 0.29, 2.6], "600 K": [0.15, 0.052, 0.22, 2.1], "900 K": [1.2, 0.87, 0.34, 1.7]}}, "undoped_seebeck_coefficient_microvolt_per_K": {"300 K": -605, "600 K": -292, "900 K": -202}, "undoped_seebeck_coefficient_with_scattering_by_density_of_states_microvolt_per_K": {"300 K": -648, "600 K": -284, "900 K": -178}, "undoped_seebeck_coefficient_by_axis_microvolt_per_K": {"a": {"300 K": -575, "600 K": -277, "900 K": -191}, "c": {"300 K": -665, "600 K": -323, "900 K": -224}}, "undoped_conductivity_over_relaxation_time_1e18_per_ohm_m_s": {"300 K": 0.001, "600 K": 0.2, "900 K": 1.3}, "undoped_conductivity_over_relaxation_time_by_axis_1e18_per_ohm_m_s": {"a": {"300 K": 0.001, "600 K": 0.2, "900 K": 1.2}, "c": {"300 K": 0.0011, "600 K": 0.2, "900 K": 1.3}}, "undoped_carriers_of_each_sign_per_cm3": {"300 K": 7000000000000000.0, "600 K": 1.5e+18, "900 K": 1e+19}, "fermi_level_below_the_valence_band_top_eV": {"300 K": [-0.16, -0.1, -0.04, 0.03], "600 K": [-0.34, -0.26, -0.14, -0.01], "900 K": [-0.43, -0.4, -0.26, -0.08]}, "conductivity_mass_in_electron_masses": {"300 K": [3.8, 3.8, 3.8, 4.2], "600 K": [4.9, 4.9, 4.9, 5.1], "900 K": [5.9, 5.9, 5.9, 6.1]}, "seebeck_mass_in_electron_masses": {"300 K": [7.4, 7.4, 7.5, 8.0], "600 K": [6.7, 6.7, 6.7, 6.5], "900 K": [5.5, 5.5, 5.5, 5.3]}, "highest_power_factor_over_relaxation_time_1e10_W_per_m_K2_s": {"300 K": 22, "600 K": 31, "900 K": 31}, "doping_at_that_power_factor_per_cm3": {"300 K": 1e+21, "600 K": 1e+21, "900 K": 1e+21}, "seebeck_coefficient_at_that_power_factor_microvolt_per_K": {"300 K": 179, "600 K": 236, "900 K": 257}, "gap_of_these_bands_eV": 0.43}, "ground_state": {"method": "r²SCAN", "program": "dft", "energy_above_hull_meV_per_atom": 79, "magnetic_order": "none"}, "notes_on_the_results": {"notes": ["The undoped crystal's own electrons and holes change the coefficient by 10 μV/K or more up to 10¹⁹ per cm³ at 600 K and up to 10²⁰ at 900 K, and the second set's often at heavier doping and lower temperature too. Those values, of which some even have their sign reversed, hang on the gap, and on giving electrons and holes the same relaxation time. r²SCAN usually makes a gap too narrow. HSE06 gives these bands a gap of 1.60 eV.", "The bands have a gap of 0.43 eV, against a gap of 0.48 eV without spin–orbit coupling.", "Within 0.3 eV of their top, the valence bands have maxima at a point near k = (0.32, 0, 0.99) (4 valleys, in one spin–orbit branch) and at a point near k = (0.63, 0, 0.01) (4 valleys, in one spin–orbit branch, 0.04 eV lower). Here k is in the reciprocal axes of the conventional cell. Valleys with a barrier of under 15 meV between them count as one. Where the coupling parts the spins, a valley that is named for a point may lie beside it.", "The highest power factor is sought among the dopings of 10¹⁷ to 10²¹ per cm³ that give the coefficient the carriers' own sign, and leave the Fermi level within 0.5 eV of the gap. At 300, 600 and 900 K it is still rising at one of those limits."]}, "run_times": {"this_property": ["r²SCAN+SOC single point with band energies, 2 runs (8 atoms, 200 k-points): 10 s (bands at 50 k-points) and 12 s (bands at 100 k-points) on 16 vCPUs (AMD EPYC).", "r²SCAN+SOC single point with band energies, 2 runs (8 atoms, 200 k-points): 13 s (bands at 3 k-points) and 19 s (bands at 16 k-points) on 4 vCPUs (AMD EPYC).", "BoltzTraP2, band interpolation and Boltzmann transport (8 atoms, 10 bands, 129 irreducible k-points): 17 s on 4 vCPUs (AMD EPYC).", "BoltzTraP2, band interpolation and search for valleys (8 atoms, 10 bands, 129 irreducible k-points): 13 s on 4 vCPUs (AMD EPYC).", "Together these used 10 vCPU-minutes."]}}